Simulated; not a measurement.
{"formula": "Ba2YMnTe5", "space_group": "Cmc2_1", "property": "Bader charges", "method": {"name": "r²SCAN+rVV10, with Bader's analysis of the density", "program": "our DFT code", "known_error": "In our tests on over 100 crystals, our DFT code's and VASP's mean charges of an element differed by 0.01 e in the median, and by about 0.3 e at most, in perchlorates, where our DFT code's match a calculation with all the electrons."}, "notes": ["Sites are numbered by element in the order of the structure's list, and are given only where an element's atoms differ by 0.05 e or more.", "A Bader charge is not an oxidation state: in a salt it's usually smaller, and in an alloy it also counts how the atoms share the space.", "Our own script averages the atoms' charges, and gives any maximum of the density on a bond between two like atoms of a non-metal or metalloid to those atoms.", "Electrons between the atoms, as in an electride, count as an atom's unless the density has a maximum there.", "The values leave out spin–orbit coupling.", "The remaining notes are on the crystal's structure and ground state.", "r²SCAN+rVV10 can give a metal moments that are too large, or that the real one lacks, and can choose the wrong order."], "structure": {"cell": {"a": 4.552, "b": 19.727, "c": 14.041}, "sites": [["Ba", "4a", 0, 0.1222, 0], ["Ba", "4a", 0, 0.1248, 0.3576], ["Y", "4a", 0, 0.1965, 0.6918], ["Mn", "4a", 0, 0.4412, 0.0926], ["Te", "4a", 0, 0.0345, 0.6892], ["Te", "4a", 0, 0.3048, 0.337], ["Te", "4a", 0, 0.3097, 0.0373], ["Te", "4a", 0, 0.3477, 0.6784], ["Te", "4a", 0, 0.5002, 0.9256]], "relaxed_in": "r²SCAN+rVV10", "starting_structure": "a calculated one from the Alexandria database"}, "values": {"mean_charges_e": {"Ba": 1.4, "Y": 1.85, "Mn": 0.88, "Te": -1.11}, "charges_of_unlike_sites_e": {"Te1": -0.91, "Te2": -1.24, "Te3": -1.17, "Te4": -1.25, "Te5": -0.98}, "mean_basin_volumes_Å3": {"Ba": 28.1, "Y": 16.6, "Mn": 15.8, "Te": 45.3}}, "ground_state": {"method": "r²SCAN+rVV10", "program": "our DFT code", "energy_above_hull_meV_per_atom": 41, "magnetic_order": "ferromagnetic"}, "run_times": {"this_property": ["Our DFT code, r²SCAN+rVV10 single point with Bader charges (18 atoms, 160 k-points, spin-polarised): 3.4 min on 16 vCPUs (AMD EPYC)."]}}